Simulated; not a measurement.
{"formula": "FeTi3S6", "space_group": "P-31c", "property": "surface energy and work function", "of": {"face": "(0 0 0 1)", "termination": "half a plane of Ti, with 3 S at 1.45 Å beneath it as cut"}, "method": {"name": "r²SCAN on a slab", "program": "dft", "known_error": "In our r²SCAN tests on four faces of Fe and Ni, work functions were 0.25 to 1.0 eV too low, and Fe's mean surface energy matched measurement; other magnets' are untested."}, "notes": ["Those differ slightly, which adds to the error of any difference between the runs, and can by itself fail a check.", "The slab was started in the crystal's magnetic order, and no other was tried at the face.", "The surface stress is rough: in our test on one face of a metal, it went from 0.8 to 1.9 N/m with the mesh and the thickness.", "The moments are sizes, for each element's outermost atoms, however deep those lie. Each is within a sphere whose radius is about 0.4 of its atom's shortest bond, so a change in that bond at the face changes the value by that alone.", "The cut leaves half of one plane on each side, and a face that ends in a whole plane can have very different values.", "The cut breaks 9.5 Ti–S (2.45 Å) and 3.2 Ti–Ti (2.85 Å) bonds per nm², for the two new faces together.", "The slab is bare and stoichiometric. A learned potential (PET-OMat) chose its cut and starting positions, from which r²SCAN relaxed it. A reconstruction may have been missed, and no other thickness was tried.", "The remaining notes are on the crystal's structure and ground state.", "A real form can lie above another if it is made at high pressure or temperature. DFT can also misrank two forms, as r²SCAN puts rutile above anatase, and hcp Co above bcc.", "r²SCAN can give a metal moments that are too large, or that the real one lacks, and can choose the wrong order."], "caution": "The crystal's structure or ground state is in some doubt; see the notes after the results.", "structure": {"cell": {"a": 6.029, "c": 11.458}, "sites": [["Fe", "2b", 0, 0, 0], ["Ti", "2c", "1/3", "2/3", 0.25], ["Ti", "4f", "1/3", "2/3", 0.4986], ["S", "12i", 0.0051, 0.3383, 0.1235]], "relaxed_in": "r²SCAN", "starting_structure": "a calculated one from the Materials Project", "slab": {"atoms": 40, "thickness_A": 11.5, "surface_cell": {"a": 6.01, "b": 10.48, "gamma": 90.0}}}, "values": {"surface_energy_J_per_m2": 0.76, "work_function_eV": 4.0, "tensile_surface_stress_averaged_over_directions_N_per_m": -0.2, "outer_atoms_move_out_from_slab_middle_A": {"Ti": -0.43}, "moment_within_spheres_of_topmost_atoms_μB": {"Fe": 3.34}, "their_moment_within_spheres_in_the_crystal_μB": {"Fe": 3.38}}, "ground_state": {"method": "r²SCAN", "program": "dft", "energy_above_hull_meV_per_atom": 52, "magnetic_order": "antiferromagnetic"}, "notes_on_the_results": {"notes": ["The slab has a gap of 0.14 eV, at whose middle the Fermi level is taken.", "Another cut of this face gives 0.88 J/m², as the mean of its two sides.", "The remaining notes are on the crystal's structure and ground state.", "The crystal lies 52 meV per atom above another structure of this formula, one from the Materials Project in space group R-3.", "A distortion to a lower symmetry strains the crystal by up to 0.7% and shifts atoms by up to 0.07 Å, which is averaged out in the structure that is given.", "The ground state's bands, in r²SCAN, touch or overlap only slightly, and that functional can close a real gap."]}, "run_times": {"this_property": ["The learned potential PET-OMat, first guess at the structure, which DFT may not use (40 atoms): 10 s on 4 vCPUs (AMD EPYC).", "The learned potential PET-OMat, screening and relaxations of candidate slabs, 4 runs: from 73 s (at most 96 atoms, 1 face) to 5.3 min (at most 96 atoms, 6 faces) on 16 vCPUs, summing to 13 min.", "r²SCAN relaxation in a fixed cell, 3 runs (spin-polarised, cell with vacuum): from 4.4 min (40 atoms, 24 k-points, 7 steps) to 10 min (80 atoms, 16 k-points, 11 steps) on 16 vCPUs (AMD EPYC), summing to 21 min.", "r²SCAN single point, 6 runs (spin-polarised): from 3.7 min (40 atoms, 54 k-points, cell with vacuum) to 7.1 min (40 atoms, 330 k-points) on 16 vCPUs (AMD EPYC), summing to 31 min.", "r²SCAN single point (80 atoms, 45 k-points, spin-polarised, cell with vacuum): 6.8 min on 32 vCPUs (AMD EPYC).", "r²SCAN single point with band energies, 2 runs (spin-polarised, cell with vacuum): 4.7 min (40 atoms, 54 k-points, bands at 17 k-points) and 6.1 min (80 atoms, 30 k-points, bands at 14 k-points) on 16 vCPUs (AMD EPYC).", "r²SCAN relaxation in a fixed cell (80 atoms, 24 k-points, spin-polarised, cell with vacuum, 19 steps): 8.2 h on 16 vCPUs (AMD EPYC).", "Together these used 155 vCPU-hours.", "These runs were for 4 cuts of its faces together."]}}